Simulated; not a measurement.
{"formula": "In2TeS5", "space_group": "P1", "property": "Seebeck coefficient against doping and temperature", "of": {"carriers": "electrons"}, "method": {"name": "Boltzmann equation at a constant relaxation time, on HSE06's bands with spin–orbit coupling, as our own script fitted them to its levels and r²SCAN's", "program": "The DFT code and BoltzTraP2 26.3.1", "known_error": "In our only tests with gaps over 1 eV in r²SCAN, on three oxides and TiCoSb, whose gaps reach 2.2 eV, it fell short of all 14 measured coefficients, typically by a third."}, "notes": ["BoltzTraP2 interpolated the bands from 459 k-points that symmetry leaves distinct, and misses further points near the edges by about 2 meV.", "Each mass is that of one parabolic band with as many electrons and the same conductivity or Seebeck coefficient.", "The values without an axis are for grains of all orientations side by side. In so low a symmetry the axes are the conductivity's principal ones, which are found anew at each doping and temperature.", "While one sign of carrier conducts, the coefficient depends on how the relaxation time changes with energy, and not on its length. The second set of values has scattering in proportion to the density of states, which in doped crystals missed measurements by more, nearly always falling short, and sometimes had the wrong sign.", "The highest power factor is sought among the dopings of 10¹⁷ to 10²¹ per cm³ that give the coefficient the carriers' own sign, and leave the Fermi level within 0.5 eV of the gap.", "Doping only moves the Fermi level in the static crystal's bands, which is crude at 10²¹ per cm³. Phonon drag and polarons are left out, and whether the crystal can be so doped or so heated isn't calculated.", "The remaining notes are on the crystal's structure and ground state.", "The gap in r²SCAN+rVV10 is typically 20 to 30% too narrow, by our tests."], "values": {"net_doping_per_cm3": [1e+18, 1e+19, 1e+20, 1e+21], "seebeck_coefficient_microvolt_per_K": {"300 K": [-523, -329, -162, -49], "600 K": [-639, -442, -252, -91], "900 K": [-694, -496, -301, -121]}, "seebeck_coefficient_with_scattering_by_density_of_states_microvolt_per_K": {"300 K": [-437, -245, -86, -23], "600 K": [-554, -357, -175, -48], "900 K": [-620, -422, -231, -72]}, "seebeck_coefficient_by_axis_microvolt_per_K": {"best conducting": {"300 K": [-531, -337, -172, -47], "600 K": [-647, -449, -258, -90], "900 K": [-697, -499, -303, -119]}, "second": {"300 K": [-514, -319, -150, -50], "600 K": [-628, -430, -242, -88], "900 K": [-685, -487, -293, -116]}, "third": {"300 K": [-508, -312, -140, -61], "600 K": [-626, -429, -242, -118], "900 K": [-705, -508, -316, -158]}}, "conductivity_over_relaxation_time_1e18_per_ohm_m_s": {"300 K": [0.028, 0.28, 2.6, 20], "600 K": [0.024, 0.24, 2.3, 19], "900 K": [0.021, 0.21, 2.0, 17]}, "conductivity_over_relaxation_time_by_axis_1e18_per_ohm_m_s": {"best conducting": {"300 K": [0.049, 0.48, 4.7, 41], "600 K": [0.044, 0.44, 4.3, 37], "900 K": [0.039, 0.39, 3.9, 33]}, "second": {"300 K": [0.029, 0.28, 2.5, 18], "600 K": [0.022, 0.22, 2.1, 16], "900 K": [0.018, 0.18, 1.8, 14]}, "third": {"300 K": [0.0068, 0.067, 0.57, 3.3], "600 K": [0.005, 0.049, 0.46, 3.6], "900 K": [0.0043, 0.042, 0.41, 3.7]}}, "fermi_level_above_the_conduction_band_bottom_eV": {"300 K": [-0.09, -0.03, 0.05, 0.21], "600 K": [-0.24, -0.12, 0.0, 0.2], "900 K": [-0.43, -0.25, -0.06, 0.17]}, "conductivity_mass_in_electron_masses": {"300 K": [1.0, 1.0, 1.1, 1.4], "600 K": [1.2, 1.2, 1.2, 1.5], "900 K": [1.4, 1.4, 1.4, 1.7]}, "seebeck_mass_in_electron_masses": {"300 K": [1.3, 1.3, 1.5, 1.6], "600 K": [1.5, 1.6, 1.6, 1.6], "900 K": [1.6, 1.6, 1.6, 1.5]}, "highest_power_factor_over_relaxation_time_1e10_W_per_m_K2_s": {"300 K": 8.0, "600 K": 19, "900 K": 28}, "doping_at_that_power_factor_per_cm3": {"300 K": 3e+20, "600 K": 4e+20, "900 K": 5e+20}, "seebeck_coefficient_at_that_power_factor_microvolt_per_K": {"300 K": -105, "600 K": -151, "900 K": -169}, "gap_of_these_bands_eV": 2.48}, "structure": {"cell": {"a": 6.708, "b": 6.809, "c": 6.78, "alpha": 112.81, "beta": 98.18, "gamma": 120.93}, "sites": [["In", "1a", 0, 0, 0], ["In", "1a", 0.2799, 0.6276, 0.8817], ["Te", "1a", 0.0025, 0.5732, 0.2922], ["S", "1a", 0.2342, 0.4301, 0.4095], ["S", "1a", 0.239, 0.9212, 0.7754], ["S", "1a", 0.3258, 0.9517, 0.2963], ["S", "1a", 0.6328, 0.6148, 0.9713], ["S", "1a", 0.8805, 0.2384, 0.8499]], "relaxed_in": "r²SCAN+rVV10", "starting_structure": "a calculated one from the Alexandria database"}, "ground_state": {"method": "r²SCAN+rVV10", "program": "dft", "energy_above_hull_meV_per_atom": 114, "magnetic_order": "none"}, "notes_on_the_results": {"notes": ["The bands are r²SCAN's, corrected by a fit to HSE06's own levels at 72 k-points. Near the edges the fit misses a point that is left out of it by about 7 meV, on average.", "The bands have a gap of 2.48 eV, against a gap of 1.94 eV in r²SCAN with spin–orbit coupling.", "Within 0.3 eV of their bottom, the conduction bands have minima at a point near k = (0.47, 0, 0.06) (2 valleys, in one spin–orbit branch), at the zone-boundary point k = (0.5, 0, 0) (one valley, in one spin–orbit branch, 0.02 eV higher) and at a point near k = (0.01, 0.03, 0.08) (2 valleys, in one spin–orbit branch, 0.23 eV higher). Here k is in the reciprocal axes of the conventional cell. Valleys with a barrier of under 15 meV between them count as one. Where the coupling parts the spins, a valley that is named for a point may lie beside it."]}, "run_times": {"this_property": ["r²SCAN single point (8 atoms, 48 k-points): 9 s on 4 vCPUs (AMD EPYC).", "r²SCAN single point (8 atoms, 210 k-points): 10 s on 16 vCPUs (AMD EPYC).", "r²SCAN single point with band energies (8 atoms, 48 k-points, bands at 162 k-points): 10 s on 16 vCPUs (AMD EPYC).", "r²SCAN single point with band energies (8 atoms, 48 k-points, bands at 45 k-points): 15 s on 4 vCPUs (AMD EPYC).", "r²SCAN+SOC single point with band energies, 7 runs (8 atoms, 48 k-points): from 12 s (bands at 21 k-points) to 48 s (bands at 154 k-points) on 16 vCPUs (AMD EPYC), summing to 2.8 min.", "Gaussian-process model of a hybrid's correction to the bands, 4 runs: 3 to 7 s each on 4 vCPUs (AMD EPYC), summing to 19 s.", "HSE06+SOC single point with band energies, 3 runs (8 atoms, 3×3×3 k-mesh, light settings): from 79 s to 2.4 min (both of those: bands at 18 k-points) on 16 vCPUs (AMD EPYC), summing to 5.9 min.", "BoltzTraP2, band interpolation and Boltzmann transport (8 atoms, 16 bands, 459 irreducible k-points): 12 s on 4 vCPUs (AMD EPYC).", "BoltzTraP2, band interpolation and search for valleys (8 atoms, 16 bands, 459 irreducible k-points): 7 s on 4 vCPUs (AMD EPYC).", "Together these used 2.5 vCPU-hours."]}}